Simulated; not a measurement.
{"material": "amorphous Si₉₃Mg₇ oxynitride with 82% N", "nominal_atomic_percent": {"Mg": 2.96, "N": 47.38, "O": 10.4, "Si": 39.26}, "how_its_cells_were_made": "The learned potential PET-MAD-S 1.6 cooled 6 melts of about 98 atoms (starting temperature 3600 to 4300 K) at 79 to 96 K/ps, with its pressure corrected to DFT's, to 45% of their starting temperature, and then to 300 K in a few ps. VASP, in r²SCAN+rVV10 without spin, then relaxed each glass's atoms and volume at 0 K. Springs kept the hot anions from pairing. So fast a quench leaves more disorder than a real glass has, and the composition may really crystallise or unmix.", "cell": "Number 3 of 6. One cell's values scatter about the glass's.", "atoms_in_the_cell": {"Mg": 3, "N": 46, "O": 10, "Si": 38}, "structure": {"method": "A learned potential's quench, last relaxed in r²SCAN+rVV10 by our DFT code.", "cubic_cell_side_angstrom": 10.255, "positions_angstrom": {"Mg": [[1.63, 9.49, 0.65], [5.09, 9.13, 1.1], [2.85, 4.52, 7.34]], "N": [[2.17, 0.44, 9.06], [8.82, 5.18, 8.97], [5.27, 2.0, 8.75], [2.51, 8.44, 7.5], [0.93, 7.91, 9.98], [5.05, 4.33, 0.34], [7.97, 3.74, 4.89], [8.86, 6.83, 4.15], [1.56, 0.33, 6.07], [3.71, 1.72, 3.87], [2.32, 5.98, 6.03], [9.94, 9.74, 3.83], [1.28, 5.27, 8.64], [0.32, 2.1, 4.32], [2.59, 2.93, 6.08], [3.73, 6.72, 3.57], [8.92, 1.36, 1.91], [1.32, 1.34, 1.16], [4.83, 5.07, 7.79], [6.12, 6.44, 5.12], [7.68, 8.45, 6.28], [2.72, 3.13, 9.49], [4.06, 1.7, 0.84], [9.55, 6.2, 1.12], [4.29, 4.52, 4.62], [8.43, 7.9, 9.08], [10.21, 7.22, 7.29], [7.62, 1.09, 4.24], [6.67, 10.22, 0.29], [9.18, 1.06, 9.71], [1.84, 5.39, 0.87], [5.6, 2.43, 5.7], [7.33, 8.62, 3.52], [9.06, 8.89, 1.35], [7.81, 2.34, 7.41], [5.97, 2.88, 2.74], [6.32, 0.18, 7.59], [1.9, 4.69, 3.4], [2.65, 9.37, 3.83], [9.77, 4.59, 3.05], [5.23, 0.08, 2.77], [5.35, 9.68, 5.15], [10.17, 2.31, 7.05], [9.64, 4.82, 6.23], [5.2, 7.81, 7.32], [3.61, 6.81, 9.49]], "O": [[1.23, 7.28, 2.72], [3.25, 8.53, 1.46], [0.96, 8.1, 5.23], [9.47, 9.96, 7.5], [6.1, 5.56, 2.57], [7.22, 6.07, 7.33], [6.31, 6.42, 9.81], [7.69, 4.08, 0.96], [10.24, 3.53, 0.28], [4.54, 9.38, 9.35]], "Si": [[7.46, 7.5, 4.86], [8.27, 0.15, 0.71], [10.05, 1.82, 0.72], [2.49, 1.57, 10.25], [4.92, 5.62, 9.41], [9.26, 1.05, 3.58], [8.82, 3.31, 6.41], [4.06, 0.02, 4.13], [1.96, 10.01, 7.62], [1.18, 9.57, 4.69], [6.17, 1.89, 7.24], [6.78, 2.63, 4.36], [6.21, 4.22, 1.65], [9.57, 7.71, 0.2], [7.62, 6.42, 8.84], [1.2, 2.01, 5.95], [0.73, 3.57, 3.64], [2.86, 5.5, 4.53], [5.16, 5.81, 3.88], [0.75, 5.74, 2.22], [4.0, 2.9, 5.11], [1.52, 4.21, 9.98], [1.52, 7.34, 6.51], [6.09, 9.11, 6.61], [6.53, 10.04, 3.91], [9.12, 1.26, 7.98], [4.71, 1.72, 2.43], [10.05, 5.58, 7.74], [5.74, 0.33, 9.19], [9.0, 8.41, 3.08], [1.93, 6.59, 9.85], [4.44, 2.91, 9.9], [2.78, 7.91, 2.88], [9.01, 5.15, 4.53], [8.95, 8.4, 7.48], [8.99, 4.81, 0.36], [3.95, 8.12, 8.41], [5.67, 6.21, 6.81]]}}, "density": {"method": "The volume that VASP's r²SCAN+rVV10 gave after the learned potential's quench.", "known_error": "It was 4% from the measured density (root mean square) in 45 oxide glasses and dense films.", "g_per_cm3": 2.99}, "thermal_conductivity": {"method": "Calculated by the harmonic theory of Allen and Feldman, in r²SCAN+rVV10 without spin, by our plane-wave PAW DFT code. That relaxed the cell's atoms again at its volume, to 0.003 eV/Å, and found its force constants by perturbation theory, at 500 eV and Γ. They were interpolated to 4×4×4 wavevectors, with the long-ranged forces of the Born charges. A mode's diffusivity sums its couplings to the others by the heat flux, and we gave that sum's delta function a Gaussian's standard deviation of 1.8 meV, which is four spacings of the lower half of the modes. The modes have Bose–Einstein statistics, and the structure is frozen at every temperature. Anharmonicity, the long free paths of sound waves, any electrons' heat and a film's interfaces are left out.", "known_error": "It usually reads low, and it failed its check on films. For about 55 bulk oxide glasses at room temperature, it gave a median 0.8 of the measured value, and 0.65 to 1.1 for eight in ten. About a quarter of those were measured as diffusivities, which we multiplied by our own heat capacities. For 19 oxide and nitride films the median was 0.8 too, but that range was 0.5 to 1.6, and it predicted the changes between one laboratory's films no better than assuming none. In–Zn and In–Ga–Zn oxides read 0.45 to 0.75, and no oxide of Hf or Zr could be checked. Other temperatures are nearly unchecked, and the cold values can be much lower still, as Si₃N₄'s was at 100 K.", "cautions": ["Some of these results are doubtful; see the notes after them."], "at_300_k_w_per_m_k": 1.38, "along_x_y_and_z_at_300_k_w_per_m_k": [1.38, 1.41, 1.34], "by_temperature_w_per_m_k": {"100 K": 0.506, "150 K": 0.821, "200 K": 1.06, "250 K": 1.24, "300 K": 1.38, "400 K": 1.56, "500 K": 1.67, "600 K": 1.74}, "notes_on_the_results": {"cautions": ["In this cell, halving or doubling the Gaussian changes the value at 100 K by 16%."]}}, "dielectric_response": {"method": "Perturbation theory in r²SCAN+rVV10 by our DFT code, on a shifted 2×2×2 mesh, with the ions' part from the harmonic modes at Γ. One soft mode can dominate that part in a cell.", "known_error": "These weren't themselves checked against measurements. In 356 oxide cells both constants were a median 2% above those of a method in VASP, whose static constant erred by about 25% against measured oxides. That one was 1.6 to 1.8 times too high for five of nine films with much La or Zr, and only 0.4 to 0.6 of the four highest measured constants, those of Nb₂O₅, SrTa₂O₆, LaLuO₃ and a bismuth borate.", "electronic_dielectric_constant": 3.87, "static_dielectric_constant": 8.08, "mean_born_charges_e": {"Mg": 2.14, "N": -2.39, "O": -2.05, "Si": 3.27}}, "run_times": ["r²SCAN+rVV10 relaxation, perturbation theory with a field and Allen–Feldman sums in our DFT code (97 atoms): 296 s on 16 vCPUs (AMD EPYC)."]}